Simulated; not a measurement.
{"formula": "LiMoP2O7", "space_group": "P2_1", "property": "Bader charges", "method": {"name": "r²SCAN+U (U = 2.7 eV on Mo), with Bader's analysis of the density", "program": "our DFT code", "known_error": "In our tests on over 100 crystals, our DFT code's and VASP's mean charges of an element differed by 0.01 e in the median, and by about 0.3 e at most, in perchlorates, where our DFT code's match a calculation with all the electrons."}, "notes": ["Sites are numbered by element in the order of the structure's list, and are given only where an element's atoms differ by 0.05 e or more.", "A Bader charge is not an oxidation state: in a salt it's usually smaller, and in an alloy it also counts how the atoms share the space.", "Our own script averages the atoms' charges, and gives any maximum of the density on a bond between two like atoms of a non-metal or metalloid to those atoms.", "The remaining notes are on the crystal's structure and ground state.", "The gap in r²SCAN+U may be too narrow, but a U on Mo or W can also open a gap in a crystal that is really a metal.", "r²SCAN+U can choose the wrong magnetic order, or give one to a crystal that really has none."], "caution": "The crystal's structure or ground state is in some doubt; see the notes after the results.", "values": {"mean_charges_e": {"Li": 0.92, "Mo": 2.12, "P": 3.89, "O": -1.55}, "charges_of_unlike_sites_e": {"O1": -1.51, "O2": -1.55, "O3": -1.55, "O4": -1.54, "O5": -1.52, "O6": -1.55, "O7": -1.61}, "mean_basin_volumes_Å3": {"Li": 3.5, "Mo": 12.8, "P": 2.8, "O": 16.3}}, "structure": {"cell": {"a": 4.908, "b": 8.441, "c": 7.082, "beta": 109.04}, "sites": [["Li", "2a", 0.1858, 0, 0.1679], ["Mo", "2a", 0.2105, 0.6446, 0.225], ["P", "2a", 0.2074, 0.9315, 0.5795], ["P", "2a", 0.406, 0.3229, 0.034], ["O", "2a", 0.0582, 0.4617, 0.3636], ["O", "2a", 0.1388, 0.8487, 0.379], ["O", "2a", 0.2099, 0.1784, 0.9943], ["O", "2a", 0.237, 0.4773, 0.0093], ["O", "2a", 0.3808, 0.0811, 0.5831], ["O", "2a", 0.391, 0.826, 0.0883], ["O", "2a", 0.4054, 0.8046, 0.7361]], "relaxed_in": "r²SCAN+U (U = 2.7 eV on Mo)", "starting_structure": "a measured one from the Crystallography Open Database"}, "ground_state": {"method": "r²SCAN+U", "program": "our DFT code", "energy_above_hull_meV_per_atom": 0, "magnetic_order": "ferromagnetic", "kind_of_order_is_decided_in_this_method": false}, "notes_on_the_results": {"notes": ["The basins leave out 2% of the cell, where the density is under 0.001 electrons per bohr³.", "The remaining notes are on the crystal's structure and ground state.", "The magnetic order is undecided, since the lowest states are too close to rank with confidence.", "The gap depends on the order: in r²SCAN+U and on the same k-points, another state, with opposed spins and no net moment, has a gap that is 0.19 eV wider."]}, "run_times": {"this_property": ["Our DFT code, r²SCAN+U single point with Bader charges (22 atoms, 144 k-points, spin-polarised): 53 s on 16 vCPUs (AMD EPYC)."]}}